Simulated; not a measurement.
{"formula": "YAgP2S6", "space_group": "P-31c", "property": "band gap under pressure", "method": {"name": "r²SCAN+rVV10, from cells of slightly less and more volume with the shape and atoms relaxed, at 0 K", "program": "dft", "known_error": "In our tests of r²SCAN on nine mostly stiff crystals without moments, the gap's dE/d ln V was on average 1.0 eV from the measured one and its dE/dP 7 meV per GPa, though a soft crystal's error per GPa can be many times that."}, "notes": ["Its molecules, chains or layers are only weakly bound to one another, so the modulus, and any slope per GPa, is rough.", "The remaining notes are on the crystal's structure and ground state.", "r²SCAN+rVV10 puts Cu's and Ag's filled d levels too high, so such a compound's gap is typically 0.6 to 1.1 eV too narrow, and can close."], "caution": "Some of these results are doubtful; see the notes after them.", "values": {"gap_slope_with_pressure_meV_per_GPa": -55.6, "gap_slope_with_log_volume_eV": 1.32, "least_direct_gap_slope_with_log_volume_eV": 0.95, "hydrostatic_bulk_modulus_GPa": 23.7}, "structure": {"cell": {"a": 6.312, "c": 13.005}, "sites": [["Ag", "2c", "1/3", "2/3", 0.25], ["Y", "2a", 0, 0, 0.25], ["P", "4f", "1/3", "2/3", 0.664], ["S", "12i", 0.0289, 0.3555, 0.6193]], "relaxed_in": "r²SCAN+rVV10", "starting_structure": "a guess, made by putting other elements into another crystal's structure, and relaxing or resizing it with learned potentials"}, "ground_state": {"method": "r²SCAN+rVV10", "program": "dft", "energy_above_hull_meV_per_atom": 3, "band_gap_eV": 2.41, "magnetic_order": "none"}, "notes_on_the_results": {"notes": ["With 2% less and more volume (steps of 0.02 in ln V), and the shape and atoms relaxed, the pressure changes by +0.53 and −0.42 GPa, which is a bulk modulus of 23.7 GPa. Each 1% of volume changes a by 0.15% and c by 0.70%.", "The r²SCAN+rVV10 gap changes by −26 meV when squeezed and by +26 meV when stretched, so dE/d ln V is 1.32 eV and dE/dP is −55.6 meV per GPa.", "The least direct gap changes by −19 meV when squeezed and by +19 meV when stretched, so its dE/d ln V is 0.95 eV and its dE/dP is −40.1 meV per GPa.", "A slope of under 1 eV in the volume is within the method's error, so even its sign is unsure."]}, "run_times": {"this_property": ["r²SCAN+rVV10 relaxation in a fixed cell, 7 runs (20 atoms, 108 k-points): from 7 s (1 step) to 21 s (5 steps) on 16 vCPUs (AMD EPYC), summing to 87 s.", "r²SCAN+rVV10 single point with band energies, 3 runs (20 atoms, 32 k-points, bands at 23 k-points): 7 to 9 s each on 16 vCPUs (AMD EPYC), summing to 23 s.", "Together these used 29 vCPU-minutes."]}}